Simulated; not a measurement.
{"formula": "Sr6Nb7O21", "space_group": "R-3", "property": "Bader charges", "method": {"name": "r²SCAN, with Bader's analysis of the density", "program": "our DFT code", "known_error": "In our tests on over 100 crystals, our DFT code's and VASP's mean charges of an element differed by 0.01 e in the median, and by about 0.3 e at most, in perchlorates, where our DFT code's match a calculation with all the electrons."}, "notes": ["A Bader charge is not an oxidation state: in a salt it's usually smaller, and in an alloy it also counts how the atoms share the space.", "Our own script averages the atoms' charges, and gives any maximum of the density on a bond between two like atoms of a non-metal or metalloid to those atoms.", "Electrons between the atoms, as in an electride, count as an atom's unless the density has a maximum there."], "structure": {"cell": {"a": 15.024, "c": 6.953}, "sites": [["Sr", "18f", 0.0463, 0.2347, 0.1708], ["Nb", "3a", 0, 0, 0], ["Nb", "18f", 0.0471, 0.2364, 0.6667], ["O", "9d", 0.5, 0, 0.5], ["O", "18f", 0.0255, 0.1224, 0.8411], ["O", "18f", 0.0247, 0.6205, 0.8292], ["O", "18f", 0.0745, 0.8533, 0.4977]], "relaxed_in": "r²SCAN", "starting_structure": "a calculated one from the Materials Project"}, "values": {"mean_charges_e": {"Sr": 1.64, "Nb": 2.61, "O": -1.34}, "mean_basin_volumes_Å3": {"Sr": 16.3, "Nb": 9.5, "O": 13.6}}, "ground_state": {"method": "r²SCAN", "program": "our DFT code", "energy_above_hull_meV_per_atom": 4, "magnetic_order": "none"}, "notes_on_the_results": {"notes": ["The remaining notes are on the crystal's structure and ground state.", "The ground state's Fermi level lies about 0.9 eV above a gap of about 2.7 eV, with 5 electrons between them for every 34 atoms."]}, "run_times": {"this_property": ["Our DFT code, r²SCAN single point with Bader charges (34 atoms, 250 k-points): 32 s on 16 vCPUs (AMD EPYC)."]}}